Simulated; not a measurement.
{"formula": "Mg5Au6", "space_group": "Immm", "property": "plasma frequency and Fermi velocity", "method": {"name": "r²SCAN", "program": "The DFT code and BoltzTraP2 26.3.1", "known_error": "In our tests on 28 metals, its plasma frequencies missed the measured ones by 13% in the median and were mostly too high, most of all in the magnets Fe and FeSn, at 1.7 and 2.6 times the measured."}, "notes": ["BoltzTraP2 interpolated the bands from 3306 irreducible k-points. The sums over the Fermi surface are at 300 K, without spin–orbit coupling. The plasma frequency is Drude's, unscreened. All electrons are taken to have one mean free path λ, which isn't calculated. Correlations that make electrons heavier are left out."], "values": {"plasma_frequency_eV": 6.73, "rms_fermi_velocity_1e5_m_per_s": 10.9, "resistivity_times_mean_free_path_1e-16_ohm_m2": 12.4, "lowest_plasma_frequency_eV": 5.81, "highest_plasma_frequency_eV": 7.28, "resistivity_times_mean_free_path_along_best_axis_1e-16_ohm_m2": 10.7, "resistivity_times_mean_free_path_along_worst_axis_1e-16_ohm_m2": 15.8}, "structure": {"cell": {"a": 4.578, "b": 6.404, "c": 13.578}, "sites": [["Mg", "2a", 0, 0, 0], ["Mg", "4i", 0, 0, 0.3192], ["Mg", "4j", 0.5, 0, 0.1634], ["Au", "4h", 0, 0.2293, 0.5], ["Au", "8l", 0, 0.2717, 0.1524]], "relaxed_in": "r²SCAN", "starting_structure": "a calculated one from the Alexandria database"}, "ground_state": {"method": "r²SCAN", "program": "dft", "energy_above_hull_meV_per_atom": 58, "magnetic_order": "none"}, "notes_on_the_results": {"notes": ["The plasma frequency is 7.28 eV along b, 7.00 along a and 5.81 along c, with a root mean square of 6.73. On their own k-mesh, these sums have 0.27 states per eV and atom at the Fermi level.", "The resistivity times λ is 10.7 × 10⁻¹⁶ Ω m² along b, 11.7 along a and 15.8 along c, with a harmonic mean of 12.4.", "The remaining notes are on the crystal's structure and ground state.", "The crystal's relaxation began in space group C2/m with 11 atoms in the primitive cell, and ended within 0.03 Å of the higher symmetry of space group Immm."]}, "run_times": {"this_property": ["r²SCAN single point with band energies, 13 runs (11 atoms, 240 k-points): from 6 s (bands at 77 k-points) to 47 s (bands at 827 k-points) on 16 vCPUs, summing to 5.6 min.", "BoltzTraP2, band interpolation and Boltzmann transport, 4 runs (11 atoms, 7 bands): from 14 s (188 irreducible k-points) to 28 s (1,178 irreducible k-points) on 4 vCPUs (AMD EPYC), summing to 72 s.", "BoltzTraP2, band interpolation and Boltzmann transport (11 atoms, 7 bands, 3,306 irreducible k-points): 38 s on 32 vCPUs (AMD EPYC).", "Together these used 1.9 vCPU-hours."]}}